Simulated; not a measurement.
{"formula": "KNaSnF6", "space_group": "Pna2_1", "property": "orbital make-up of the electronic states", "method": {"name": "r²SCAN, with Löwdin's projections of the states", "program": "our DFT code", "known_error": "In our tests on 61 crystals, our DFT code and VASP agreed within 0.05 eV on a centre and 1 point on a share nine times in ten, but another choice of orbitals often changes a share by 10 to 60% of itself, and typically moves a centre by 0.1 eV, or by 0.3 for an early metal's d and 0.7 for a metal's p."}, "notes": ["Our DFT code projects the states on free atoms' orbitals, made orthogonal by Löwdin's method, and our own script averages over energy, so counts and shares are approximate.", "A shell's centre is the mean energy of the middle 80% of its filled states, over all its element's atoms, and its marks are the means around their 10% and 90% points. Its count includes its share of the bonds, so a formally empty shell has one too.", "What a shell has below the lowest energy that is counted, as in the 2s bands of N, O and F, is left out, so its count can be short.", "Energies are from the valence-band top, and states are counted down to −12 eV, or −17 for K 3p and Sn 5s. A shell may have gaps between its marks, so its centre is a mean and needn't be a level. Weight in a distant band can pull a mark far out, and the centre too.", "The shares of the highest filled and the lowest empty state are means over any states that are degenerate with them. Those within 0.3 eV can differ, since a flatter band nearby can outweigh that state.", "These states are calculated without spin–orbit coupling, which would split Sn 5p.", "The remaining notes are on the crystal's structure and ground state.", "The gap of a halide in r²SCAN is typically 25 to 35% too narrow, by our tests."], "caution": "Some of these results are doubtful; see the notes after them.", "values": {"filled_shells": {"K 3p": {"electrons_per_atom": 6.0, "centre_eV": -8.68, "lower_mark_eV": -8.7, "upper_mark_eV": -8.6}, "Sn 5s": {"electrons_per_atom": 0.5, "centre_eV": -4.75, "lower_mark_eV": -4.8, "upper_mark_eV": -4.7}, "Sn 5p": {"electrons_per_atom": 0.7, "centre_eV": -2.5, "lower_mark_eV": -2.6, "upper_mark_eV": -1.7}, "F 2p": {"electrons_per_atom": 5.7, "centre_eV": -0.92, "lower_mark_eV": -2.8, "upper_mark_eV": -0.1}}, "shares_within_0.3_eV_of_the_valence_band_top_percent": {"F 2p": 99, "the rest": 1}, "shares_within_0.3_eV_of_the_conduction_band_bottom_percent": {"Sn 5s": 30, "F 2p": 17, "Sn 5p": 1, "the rest": 53}, "shares_of_the_highest_filled_state_percent": {"F 2p": 100}, "shares_of_the_lowest_empty_state_percent": {"Sn 5s": 27, "F 2p": 15, "the rest": 58}}, "structure": {"cell": {"a": 11.779, "b": 5.977, "c": 8.11}, "sites": [["K", "4a", 0.0445, 0.0386, 0], ["Na", "4a", 0.1478, 0.5563, 0.2459], ["Sn", "4a", 0.1355, 0.5512, 0.7439], ["F", "4a", 0.0105, 0.2875, 0.282], ["F", "4a", 0.0408, 0.2814, 0.7027], ["F", "4a", 0.125, 0.6497, 0.5129], ["F", "4a", 0.141, 0.4538, 0.9763], ["F", "4a", 0.2092, 0.8342, 0.8069], ["F", "4a", 0.2198, 0.8996, 0.197]], "relaxed_in": "r²SCAN", "starting_structure": "a measured one from the Crystallography Open Database"}, "ground_state": {"method": "r²SCAN", "program": "our DFT code", "energy_above_hull_meV_per_atom": 0, "magnetic_order": "none"}, "notes_on_the_results": {"notes": ["The highest energy at which K 3p holds most of the states is −8.61 eV, and the next band begins 3.75 eV above that.", "The rest of the states lies in shells that aren't named, such as most elements' outer s, or in no orbital, as between the atoms. At the conduction-band bottom it is so large that the named shells are a poor description. Most metals' empty p shells aren't projected on, so their neighbours' counts and shares take in part of that weight."]}, "run_times": {"this_property": ["Our DFT code, r²SCAN single point with density of states (36 atoms, 45 k-points, 350-point k-mesh for the density of states): 2.1 min on 16 vCPUs (AMD EPYC)."]}}